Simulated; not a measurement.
{"formula": "CaSnSiO5", "space_group": "C2/c", "property": "dielectric response", "method": {"name": "r²SCAN perturbation theory, at 0 K", "program": "dft", "known_error": "In our tests against measurements, in r²SCAN, electronic permittivities of main-group and closed-shell compounds were typically 4% too high (65 crystals), and static ones under 20 were 4% off (85, mostly measured at room temperature)."}, "notes": ["The indices and the reflectance, at normal incidence, hold well below the gap and above the vibrations, and the polarisability is by Clausius and Mossotti's relation. A single permittivity is a mean over directions, and the single index and the reflectance follow from the mean electronic permittivity. The principal indices are listed lowest first, and the birefringence is their spread.", "Tensors have x along a and y in the plane of a and b, and a Born tensor is that of the atom at its site's listed position, with a row for each direction of the field. An element's sites are numbered in the structure's order.", "The listed frequencies are harmonic, at Γ and transverse, with each degenerate set given once. Stability away from Γ wasn't calculated.", "The values leave out spin–orbit coupling.", "The remaining notes are on the crystal's structure and ground state.", "The gap in r²SCAN is typically 20 to 30% too narrow, by our tests."], "caution": "Some of these results are doubtful; see the notes after them.", "structure": {"cell": {"a": 6.696, "b": 8.902, "c": 7.172, "beta": 113.5}, "sites": [["Ca", "4e", 0, 0.3369, 0.25], ["Sn", "4a", 0, 0, 0], ["Si", "4e", 0, 0.6813, 0.25], ["O", "4e", 0, 0.0876, 0.25], ["O", "8f", 0.1093, 0.2131, 0.628], ["O", "8f", 0.1752, 0.4334, 0.9123]], "relaxed_in": "r²SCAN", "starting_structure": "a measured one from the Crystallography Open Database"}, "values": {"static_permittivity": 18.3, "electronic_permittivity": 3.21, "ionic_permittivity": 15.1, "refractive_index": 1.79, "principal_refractive_indices": [1.769, 1.788, 1.817], "birefringence": 0.048, "reflectance_below_the_gap": 0.08, "electronic_polarisability_Å3_per_formula_unit": 9.92, "static_permittivity_tensor": [[15.9, 0, -10.8], [0, 8.55, 0], [-10.8, 0, 30.3]], "electronic_permittivity_tensor": [[3.13, 0, 0.01], [0, 3.3, 0], [0.01, 0, 3.2]], "born_charges_e": [{"site": "Ca", "mean": 2.47, "tensor": [[2.42, 0, 0.1], [0, 2.8, 0], [0.1, 0, 2.18]]}, {"site": "Sn", "mean": 4.12, "tensor": [[4.03, 0.18, -0.15], [0.26, 4.04, -0.07], [0.16, 0.16, 4.27]]}, {"site": "Si", "mean": 3.23, "tensor": [[3.02, 0, 0.43], [0, 3.56, 0], [-0.27, 0, 3.11]]}, {"site": "O1", "mean": -1.95, "tensor": [[-1.55, 0, 0.54], [0, -1.98, 0], [0.44, 0, -2.32]]}, {"site": "O2", "mean": -1.95, "tensor": [[-1.83, 0.28, 0.16], [0.32, -2.22, -0.48], [0.24, -0.46, -1.81]]}, {"site": "O3", "mean": -1.98, "tensor": [[-2.14, -0.46, -0.62], [-0.37, -1.99, -0.31], [-0.46, -0.35, -1.81]]}], "infrared_active_frequencies_cm-1": [48, 135, 137, 204, 215, 237, 249, 252, 266, 294, 314, 322, 340, 414, 457, 486, 527, 551, 561, 792, 860, 866, 895, 911], "permittivity_that_each_adds": [9.36, 0.31, 0.01, 0.71, 0.95, 0.11, 0.27, 0.3, 0.41, 0.42, 0.59, 0.06, 0.17, 0.11, 0.2, 0.12, 0.06, 0.08, 0.09, 0.19, 0.07, 0.19, 0.13, 0.15], "other_optical_frequencies_cm-1": [17, 136, 167, 173, 216, 285, 294, 298, 319, 341, 357, 441, 509, 535, 548, 568, 733, 857, 868, 896, 958], "highest_polar_longitudinal_frequency_cm-1": 1005}, "measured": ["The measured static permittivity is 11.4, on a polycrystal (quoted by Kamutzki et al., arXiv:2104.06727, 2021).", "A static permittivity can change greatly with temperature where a phonon is soft.", "Measured: refractive index 1.784 (malayaite, at 589 nm, single value given for biaxial mineral).", "Measured: static permittivity 11.4 (polycrystal, microwave dielectric measurement)."], "ground_state": {"method": "r²SCAN", "program": "dft", "energy_above_hull_meV_per_atom": 0, "magnetic_order": "none"}, "notes_on_the_results": {"notes": ["Of the 15.1 that the ions add to the mean permittivity, 9.36 comes from the vibration at 48 cm⁻¹ (kinetic energy 80% Ca and 14% Sn). The polar vibrations' mean frequency, weighted by what each adds and taken over inverse squares, is 61 cm⁻¹.", "The lowest optical vibration's kinetic energy is 81% Ca and 18% O, and the highest one's 68% O and 32% Si.", "The lowest frequency is too near zero to tell whether the crystal would distort, since for such a vibration a real one under 20 cm⁻¹ can't be told from an imaginary one.", "The structure's symmetry forbids piezoelectricity."]}, "run_times": {"this_property": ["r²SCAN DFPT Γ-point phonons, permittivity and Born charges with their ground state (16 atoms, 48 k-points, 48-point k-mesh for the density and further k-points of its own for the field's response): 27 s on 16 vCPUs (AMD EPYC)."]}}